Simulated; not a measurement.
{"formula": "SrO2", "space_group": "Immm", "property": "refractive index and optical absorption", "method": {"name": "r²SCAN by independent particles, moved to HSE06's gap, without excitons, local fields, phonons or spin–orbit coupling", "program": "dft", "known_error": "In our tests on 54 crystals with direct gaps over 1.2 eV, it missed the refractive index measured below the gap by 3% on average, while Abbe numbers were about a quarter too high, and absorption near the edge was often only half the measured."}, "notes": ["Local fields, which are strong in a molecule or a molecular ion, would lower the index most along its bonds, and can halve the birefringence.", "Coordinates of k are in the reciprocal axes of the conventional cell.", "The remaining notes are on the crystal's structure and ground state.", "The gap in r²SCAN is typically 20 to 30% too narrow, by our tests."], "caution": "The crystal's structure or ground state is in some doubt; see the notes after the results.", "structure": {"cell": {"a": 4.235, "b": 4.402, "c": 4.895}, "sites": [["Sr", "2a", 0, 0, 0], ["O", "4h", 0, 0.17, 0.5]], "relaxed_in": "r²SCAN", "starting_structure": "a calculated one from the Alexandria database"}, "values": {"refractive_index_at_long_wavelengths": 1.69, "electronic_permittivity": 2.85, "refractive_index_at_589_nm": 1.71, "refractive_index_at_589_nm_by_polarisation": {"along a": 1.64, "along b": 1.82, "along c": 1.66}, "birefringence_at_long_wavelengths": 0.175, "birefringence_at_589_nm": 0.181, "abbe_number": 55, "onset_of_direct_absorption_at_1_per_μm_eV": 4.38, "onset_above_band_gap_eV": 0.17, "onset_of_direct_absorption_at_10_per_μm_eV": 8.72, "direct_absorption_at_589_nm_per_μm": 0, "efficiency_of_an_ideal_solar_cell_0.5_μm_thick_by_direct_absorption_percent": 0.0}, "ground_state": {"method": "r²SCAN", "program": "dft", "energy_above_hull_meV_per_atom": 23, "magnetic_order": "none"}, "notes_on_the_results": {"notes": ["Every transition is moved up by 1.54 eV, which makes the least direct gap 4.35 eV, as in HSE06. The band gap in HSE06 is 4.21 eV, and without phonons nothing is absorbed between the two.", "The transition across r²SCAN's least direct gap, at a point near k = (0, 0.53, 0), is weak: its Kane energy 2|p|²/m is 0.23 eV, as a mean over polarisations (0.68 along a, 0.00 along b and 0.00 along c). No transition at that point up to 3.0 eV higher has a mean Kane energy of 1 eV.", "Some polarisation reaches 1 per μm at 4.35 eV, and at 5.30 eV all of them do, a spread of 0.95 eV. By axis, it is first reached at 4.35 eV along a, 4.85 eV along b and 5.30 eV along c.", "Up to 11 eV, the mean ε₂, smoothed, has peaks of 0.41 at 6.4 eV, 0.47 at 7.3 eV, 5.9 at 9.7 eV and 4.8 at 10.6 eV.", "The mean indices, the absorption, its onsets and the efficiency are from n and k averaged over the three principal polarisations, whose permittivities are the eigenvalues of the complex tensor. The electronic permittivity is the mean of those eigenvalues in the static limit, and so needn't be the mean index squared.", "The onsets share the error of HSE06's gap. In our tests on crystals other than halides to which it gave 4 to 6 eV, HSE06 missed 14 measured band gaps by 0.4 eV on average, nearly always too narrow, and 28 edges of absorption by as much, either way.", "The remaining notes are on the crystal's structure and ground state.", "The crystal lies 23 meV per atom above another structure of this formula, one from OQMD in space group C2/c.", "Another structure of this formula, a measured one (COD 1010114) in space group I4/mmm, lies 13 meV per atom below the crystal."]}, "run_times": {"this_property": ["HSE06 single point with band energies (3 atoms, 6×6×6 k-mesh, bands at 4 k-points): 8 s on 16 vCPUs (AMD EPYC).", "r²SCAN single point with independent-particle optics, 2 runs (3 atoms, 7×7×7 k-mesh): 3 s (1 k-point for the optics, 11 empty bands) and 9 s (16 empty bands) on 4 vCPUs (AMD EPYC).", "Together these used 2.9 vCPU-minutes."]}}